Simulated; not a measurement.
{"formula": "Zr2Ni", "space_group": "I4/mcm", "property": "relaxed structure and ground state", "method": {"name": "BEEF-vdW", "program": "VASP 6.6.1", "in_general": "The crystal is relaxed with density functional theory in VASP, a plane-wave PAW code, using BEEF-vdW, a nonlocal van der Waals functional that was trained on molecules, solids and surfaces, with spin. DFT starts from a learned potential's guess (PET-MAD or PET-OMat) where that lies near the starting structure, and from the starting structure too where the guess goes far. A few collinear magnetic orders are tried wherever a moment survives, and the relaxation keeps the starting symmetry unless such an order lowers it. All this is at 0 K, for perfectly ordered crystals, without zero-point energy, spin–orbit coupling or a Hubbard U. VASP gives the energies, forces and stresses, and our own optimiser moves the atoms and the cell, with the stress corrected for the finite cutoff."}, "structure": {"cell": {"a": 6.522, "c": 5.257}, "sites": [["Zr", "8h", 0.1626, 0.6626, 0], ["Ni", "4a", 0, 0, 0.25]], "relaxed_in": "BEEF-vdW", "starting_structure": "a measured one from the Crystallography Open Database", "before_relaxation": {"space_group": "I4/mcm", "cell": {"a": 6.487, "c": 5.266}, "sites": [["Zr", "8h", 0.1641, 0.6641, 0], ["Ni", "4a", 0, 0, 0.25]]}}, "values": {"volume_Å3_per_atom": 18.63, "density_g_per_cm3": 7.16, "formation_energy_eV_per_atom": -0.332, "band_gap_eV": 0.0, "magnetic_order": "none"}, "measured": ["Measured at an unlisted temperature: a = 6.487 Å and c = 5.266 Å (Zeitschrift für Physikalische Chemie (Frankfurt Am Main) 163, 219, 1989; COD 1539772). The relaxed volume is 0.9% larger. In the measured cell, the relaxed fractional coordinates put every atom within 0.02 Å of its measured place."], "notes_on_the_results": {"notes": ["Relaxed Zr₂Ni: space group I4/mcm, 6 atoms in the primitive cell, 18.63 Å³ per atom, 7.16 g/cm³", "Neighbours: Zr has 4 Ni at 2.77 Å and 11 Zr at 3.00 to 3.45 Å. Ni has 2 Ni at 2.63 Å and 8 Zr at 2.77 Å.", "Formation energy: −0.332 eV per atom, from hcp Zr (space group P6_3/mmc) and ferromagnetic fcc Ni (space group Fm-3m).", "Magnetism: no moments. No lower state came from starting with parallel or opposed spins.", "Band gap (BEEF-vdW): none, so it is a metal. The density of states at the Fermi level, averaged over about 0.1 eV, is 1.10 per eV per atom."]}, "run_times": {"this_calculation": ["VASP, BEEF-vdW single point, 9 runs: from 49 s (6 atoms, 6×6×6 k-mesh, light settings) to 6.2 min (12 atoms, 108 k-points, spin-polarised, light settings) on 16 vCPUs, summing to 23 min.", "The learned potential PET-OMat, finite-difference Hessian to precondition DFT's relaxation (6 atoms): 10 s on 4 vCPUs (AMD EPYC).", "VASP, BEEF-vdW relaxation (6 atoms, 192 k-points, 3 steps): 3.2 min on 16 vCPUs (AMD EPYC).", "VASP, BEEF-vdW single point with band energies (6 atoms, 360 k-points, bands at 106 k-points): 2.5 min on 16 vCPUs (AMD EPYC).", "Together these used 7.7 vCPU-hours."]}}